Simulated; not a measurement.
{"formula": "K2RaCl4", "space_group": "Cmcm", "property": "relaxed structure and formation energy", "method": {"name": "r²SCAN+rVV10", "program": "dft", "known_error": "On compounds with a large volume per atom in our tests, it missed measured formation enthalpies by 0.06 eV per atom and volumes by 1.7% on average."}, "notes": ["A learned potential took the relaxation's first steps, and DFT finished it. No distortion of lower symmetry was looked for, except any that an order of spins or orbitals brings, so the crystal may be unstable against one.", "The values with spin–orbit coupling rest on a further run, with no atom moved. All the others leave it out.", "The hull is built from a list of measured and predicted phases of these elements, in the same method. Most of those were relaxed by a learned potential and then loosely by DFT, which in a few left the potential's cell as it was.", "A label such as Cl1 counts that element's sites, in the structure's order.", "The formation energy is relative to bcc K, bcc Ra and Cl₂ molecules.", "Our list of phases has no other structure of this formula, so none was compared.", "Nearly all the compounds of Ra from which the hull is built are copies of like elements' compounds, so a missing competing phase is likelier than usual.", "Radium has no stable isotope, so this crystal is radioactive.", "The gap of a halide in r²SCAN+rVV10 is typically 25 to 35% too narrow, by our tests."], "values": {"formation_energy_eV_per_atom": -2.519, "energy_above_hull_meV_per_atom": 62, "cohesive_energy_eV_per_atom": 3.77, "band_gap_eV": 5.39, "gap_is_direct": true, "least_direct_gap_eV": 5.39, "density_g_per_cm3": 3.23, "volume_Å3_per_atom": 32.76, "magnetic_order": "none", "formation_energy_with_spin_orbit_eV_per_atom": -2.517, "band_gap_with_spin_orbit_eV": 5.38, "least_direct_gap_with_spin_orbit_eV": 5.38, "dimensions_of_bonding": 3, "is_polar": false, "nearest_neighbours_Å": {"K–Cl": 3.0, "Ra–Cl": 3.12}, "neighbours": {"K": "6 Cl at 3.00 to 3.18 Å [KCl₆ octahedron]", "Ra": "8 Cl (2 at 3.12, 4 at 3.22 and 2 at 3.97 Å)", "Cl1": "4 K at 3.06 Å and 2 Ra at 3.97 Å", "Cl2": "2 K at 3.00 Å and 2 Ra at 3.12 Å", "Cl3": "3 K (1 at 3.03 and 2 at 3.18 Å) and 2 Ra at 3.22 Å"}, "lowest_mixture_of_other_formulas": [{"formula": "KCl", "space_group": "Fm-3m", "share_of_atoms": 0.571, "formation_energy_eV_per_atom": -2.288, "structure_is_from": "the Materials Project"}, {"formula": "RaCl2", "space_group": "Pnma", "share_of_atoms": 0.429, "formation_energy_eV_per_atom": -2.971, "structure_is_by_analogy": true}], "energy_above_that_mixture_meV_per_atom": 62}, "structure": {"cell": {"a": 4.422, "b": 14.378, "c": 14.427}, "sites": [["K", "8f", 0, 0.3679, 0.065], ["Ra", "4c", 0, 0.1159, 0.25], ["Cl", "4a", 0, 0, 0], ["Cl", "4c", 0, 0.4631, 0.25], ["Cl", "8f", 0, 0.2793, 0.6252]], "relaxed_in": "r²SCAN+rVV10", "before_relaxation": {"source": "a guess, made by putting other elements into another crystal's structure, with its cell estimated from like compounds, by learned potentials and a fit to DFT's volumes", "space_group": "Cmcm", "cell": {"a": 4.368, "b": 14.877, "c": 14.551}, "sites": [["K", "8f", 0, 0.371, 0.0649], ["Ra", "4c", 0, 0.1189, 0.25], ["Cl", "4a", 0, 0, 0], ["Cl", "4c", 0, 0.4665, 0.25], ["Cl", "8f", 0, 0.2774, 0.624]]}}, "notes_on_the_results": {"notes": ["Through its 8 Cl, Ra shares faces with 2 Ra, and corners with 2 Ra. That count leaves out K.", "The relaxed crystal is itself among the listed phases, one built by analogy with a form of K₂BaCl₄.", "No moments survive from a start with parallel spins.", "The band gap is direct, at Γ."]}, "run_times": {"relaxation_and_ground_state": ["The learned potential PET-MAD, first guess at the structure, which DFT may not use (14 atoms): 13 s on 4 vCPUs (AMD EPYC).", "r²SCAN+rVV10 single point, 3 runs (14 atoms): from 45 s (12 k-points) to 2.3 min (24 k-points, spin-polarised) on 4 vCPUs (Intel Xeon), summing to 4.0 min.", "r²SCAN+rVV10 relaxation (14 atoms, 24 k-points, 7 steps): 61 s on 16 vCPUs (Intel Xeon).", "r²SCAN+rVV10 single point with band energies (14 atoms, 24 k-points, bands at 60 k-points): 30 s on 16 vCPUs (Intel Xeon).", "r²SCAN+rVV10 single point with band energies (14 atoms, 24 k-points, bands at 5 k-points): 55 s on 4 vCPUs (Intel Xeon).", "r²SCAN+rVV10+SOC single point with band energies (14 atoms, 12 k-points, bands at 9 k-points): 65 s on 16 vCPUs (Intel Xeon).", "Together these used 62 vCPU-minutes."]}}